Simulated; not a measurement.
{"step": "MoCp2* → Mo(Cp)* + (Cp)*", "abbreviations": {"Cp": "cyclopentadienyl, C5H5"}, "face": "Mo₅Si₃(110)", "about": "Part of a network of reactions for the thermal atomic layer deposition of Mo5Si3 on itself. The slab was cut from the crystal at rev-vdW-DF2's lattice (a = 9.661, c = 4.905 Å), and is 6.8 Å thick, with its lowest 39% of atoms held and Si outermost. In rev-vdW-DF2 it had the lowest surface energy of 18 endings of 3 low-index faces that aren't polar, each in its smallest cell, at chemical potentials midway between those of the film's equilibria with its two neighbouring solids. In rev-vdW-DF2's tests of this slab with Cl, CO and an adatom, a finer k-mesh than the energies' moved an energy of adsorption by up to 0.01 eV (0.7%), a wider cell (where the site was the same) by 0.010 eV (0.5%), and more held layers by 0.11 eV (5.8%), where the percentages are of those energies' mean size.", "method": "Plane-wave PAW DFT in our DFT code. rev-vdW-DF2 made the structures and vibrations, from starts that learned potentials proposed, and r²SCAN+rVV10, optB88-vdW and RPBE are single points on those structures. optB88-vdW is close kin to rev-vdW-DF2, so their agreement shows little, and RPBE has no dispersion, so it binds large fragments too weakly. A star marks what is adsorbed. Each fragment is alone in its cell on a clean face, where a film that grows is crowded and rough. Energies are electronic, with no zero-point energy unless they say so. The slab is Mo50Si40, with its lowest 35 atoms held, in a cell of 1.68 nm² by 25 Å, with a dipole correction. Its k-mesh is 2×2 shifted for structures and 3×3 shifted for energies, which are extrapolated from a Gaussian smearing of 0.2 eV. Each energy had a search for lower electronic states. rev-vdW-DF2's also tested for a magnet, and the other methods have spin only where it found one. Wavenumbers are with the slab held still, so by the reduced mass the stretch of a bond to one of its atoms is too low, by up to about half where that atom is much the lighter. Reactants and products are each at their lowest found, and apart, from runs that aren't among those timed here. Atoms count as bonded within 1.22 times the sum of their covalent radii plus 0.1 Å, and hollows of different stacking aren't told apart.", "search": "The learned potential PET-MAD began 32 scans, and refined the lowest, which it also tried at 24 other places. Another learned potential climbed from 32 copies of the lowest tops. A second search began from a low pose of MoCp2* that DFT had relaxed. DFT tried 3 of the lowest paths, and a lower one may exist. Moves between sites and conformers are taken to be faster than the step. One calculator jumped between all these structures, which is the likely cause of any warning on its trajectory's energy.", "known_errors": ["Against 15 barriers of small molecules on Ru, Rh, Ir and NiAl, derived from measurements (three are those of functionals that match molecular beams, one of them RPBE), the mean absolute error was 0.41 eV (46% of the mean size) in rev-vdW-DF2, 0.50 (55%) in r²SCAN+rVV10, 0.35 (39%) in optB88-vdW and 0.16 (18%) in RPBE. On average rev-vdW-DF2 put the 7 from the gas 0.56 eV (77%) too low, the 5 splittings on the surface 0.29 eV (31%) too low and the 3 recombinations 0.28 eV (22%) too high. In rev-vdW-DF2, 29 differences between them of over 0.2 eV (0.87 on average) were 58% off, and 86% had the right sign. So rev-vdW-DF2 missed our pass mark (0.2 eV and 25%, with differences under 50% off and 85% right in sign). RPBE met it. Trends between faces are barely tested. No measured case had a halogen, a precursor or a large ligand, or was on Mo or a silicide.", "In all 26 whole reactions that were checked against tabulated enthalpies (of metal halides, carbonyls and RuO₄), all four methods put the way from the gaseous precursor to the film too far uphill, by a mean 1.6 to 1.9 eV a molecule (47% to 57% of the mean size). Their spread doesn't show this error, and how it's shared among the steps is unknown.", "A random 162 steps were searched again on PET-MAD alone, about three times as hard and from another seed. In rev-vdW-DF2 its top was over 0.1 eV lower (about 14% of a typical barrier) in 24, and that much higher in 11. Only 10 of the lower ones were converged saddles that lead to the products, and those were at most 0.5 eV lower.", "As a test of the program alone, VASP made r²SCAN+rVV10 single points on the same structures for 1099 steps of smaller fragments without spin. Its barriers differed from our DFT code's by a mean 0.004 eV (0.6% of their mean size), and by at most 0.03."], "outcome": "The top is a saddle that was converged on DFT's forces, with a negative curvature along its mode. DFT relaxations from its two sides gave the structures before and after it. Those could stop at 0.05 eV/Å, so either may be a shelf and no true minimum. The saddle's mode hardly changes the reacting Mo–C distance, so it's mainly another motion, such as a turn, a slide or an approach to the slab.", "top_above_the_reactants_eV": {"rev-vdW-DF2": 1.04, "r²SCAN+rVV10": 1.12, "optB88-vdW": 1.07, "RPBE": 1.25, "range": "0.21 eV, 19% of their mean size (0.08 eV without RPBE)"}, "reaction_energy_eV": {"rev-vdW-DF2": -0.5, "r²SCAN+rVV10": -0.53, "optB88-vdW": -0.49, "RPBE": -0.59, "range": "0.10 eV, 19% of their mean size (0.04 eV without RPBE)", "signs": "agree"}, "rates": {"about": "By transition-state theory, at kT/h over the highest in free energy of the top and the two sides, with no tunnelling, diffusion or count of equivalent paths. Where two fragments meet, a constant is per site, and is to be multiplied by both coverages. The adsorbate's atoms vibrate harmonically on a rigid slab, with imaginary modes and those under 50 cm⁻¹ raised to that, which understates the entropy of what is loosely bound.", "°C": [200, 300, 400], "forward": {"rev-vdW-DF2_zero_point_change_to_the_top_eV": -0.07, "rev-vdW-DF2_prefactor_over_the_top_at_300_°C_per_s": "2.3e+13", "log10_rate_constant_per_s": {"rev-vdW-DF2": [2.9, 4.8, 6.2], "r²SCAN+rVV10": [2.1, 4.2, 5.6], "optB88-vdW": [2.6, 4.6, 6.0], "RPBE": [0.7, 3.0, 4.6], "range": [2.2, 1.8, 1.6], "range_without_RPBE": [0.8, 0.6, 0.6]}}, "backward": {"rev-vdW-DF2_zero_point_change_to_the_top_eV": -0.08, "rev-vdW-DF2_prefactor_over_the_top_at_300_°C_per_s": "1.5e+13", "log10_rate_constant_per_s": {"rev-vdW-DF2": [-2.4, 0.4, 2.3], "r²SCAN+rVV10": [-3.5, -0.6, 1.5], "optB88-vdW": [-2.7, 0.2, 2.2], "RPBE": [-5.6, -2.2, 0.1], "range": [3.2, 2.6, 2.2], "range_without_RPBE": [1.1, 1.0, 0.8]}}}, "in_rev-vdW-DF2": {"apart": {"MoCp2*": "Mo to 1 Mo and 2 Si; C to 2 Mo; H to 1 Mo", "Mo(Cp)*": "Mo to 3 Mo and 3 Si", "(Cp)*": "C to 1 Si (×2); C to 1 Mo"}, "along_the_path": {"before": {"eV_against_the_top_on_the_structures_mesh": -0.22, "parting_Mo1–C4_Å": 2.29, "bonded": "Mo to 3 Mo and 3 Si; C to 1 Mo (×2); H to 1 Mo (×2)"}, "top": {"eV_against_the_top_on_the_structures_mesh": 0.0, "parting_Mo1–C4_Å": 2.35, "bonded": "Mo to 3 Mo and 3 Si; C to 1 Mo (×2); H to 1 Mo"}, "after": {"eV_against_the_top_on_the_structures_mesh": -0.85, "parting_Mo1–C4_Å": 3.5, "bonded": "Mo to 3 Mo and 3 Si; C to 1 Mo (×2)"}}, "at_the_top": {"bonds_to_the_slab_Å": {"Mo1–Si(s)": [2.52, 2.53, 2.58], "Mo1–Mo(s)": [3.18, 3.21, 3.23], "C4–Mo(s)": [2.53], "H5–Mo(s)": [1.88], "C6–Mo(s)": [2.38]}, "own_bonds_Å": {"Mo1–C4": 2.35, "C2–C4": 1.45, "C4–H5": 1.16, "C4–C6": 1.47, "C6–C8": 1.41, "C2–C10": 1.39, "C8–C10": 1.41, "Mo1–C12": 2.32, "Mo1–C14": 2.36, "C12–C14": 1.43, "Mo1–C16": 2.36, "C14–C16": 1.42, "Mo1–C18": 2.33, "C16–C18": 1.43, "Mo1–C20": 2.31, "C12–C20": 1.44, "C18–C20": 1.43}, "bader_charge_e": 0.01, "bader_charges_e": {"Mo1": 0.78, "C2": -0.04, "C4": -0.33, "C6": -0.22, "C8": -0.04, "C10": -0.04, "C12": -0.15, "C14": -0.12, "C16": -0.1, "C18": -0.13, "C20": -0.13}, "work_function_eV": {"clean": 4.94, "with_it": 4.19}, "d_band_centre_of_the_bonded_atoms_when_clean_eV": -0.34, "largest_move_of_a_slab_atom_Å": 0.28, "wavenumbers_cm-1": "575i 57 70 82 96 125 133 151 175 200 213 247 279 340 345 360 562 580 582 598 693 753 783 795 800 808 813 817 828 838 884 904 936 963 980 998 1027 1038 1050 1053 1093 1104 1118 1232 1237 1316 1338 1354 1378 1398 1409 1414 1456 2222 2801 3104 3114 3121 3129 3130 3137 3144 3158", "structure_Å": "Mo1 0.00 0.00 1.08; C2 2.86 1.19 2.63; H3 2.53 2.17 2.97; C4 2.26 0.47 1.53; H5 1.94 1.37 0.86; C6 3.11 -0.71 1.31; H7 2.64 -1.68 1.04; C8 4.09 -0.70 2.33; H9 4.80 -1.50 2.51; C10 3.96 0.48 3.10; H11 4.60 0.77 3.92; C12 -1.45 -1.40 2.22; H13 -2.24 -1.99 1.77; C14 -0.14 -1.86 2.53; H15 0.28 -2.83 2.27; C16 0.53 -0.82 3.23; H17 1.55 -0.87 3.60; C18 -0.36 0.30 3.36; H19 -0.14 1.24 3.86; C20 -1.60 -0.07 2.75; H21 -2.51 0.52 2.75; Mo(s) -0.36 0.77 -1.99; Si(s) 0.71 -1.40 -0.89; Mo(s) 2.28 0.99 -0.95; Mo(s) -2.04 -1.36 -1.03; Si(s) 0.04 2.42 0.16; Si(s) -2.00 1.12 0.01; Mo(s) 3.62 -1.37 -0.91"}}, "notes": ["Whatever has over nine atoms other than H is in a wider cell than the rest. Each energy is taken against its own cell's clean slab."], "run_times": ["a search for a fragment's poses with the learned potential PET-MAD (111 atoms): 1,624 s on 16 vCPUs (Intel Xeon).", "a search for a step's saddles with the learned potential PET-MAD, 2 runs (111 atoms): 1,992 to 2,509 s each on 16 vCPUs (AMD EPYC, Intel Xeon).", "rev-vdW-DF2 search for a saddle and its ends in our DFT code, with the learned potential PET-MAD choosing the steps, 3 runs (111 atoms): 927 to 1,892 s each on 16 vCPUs (AMD EPYC, Intel Xeon).", "rev-vdW-DF2 relaxation of a slab in our DFT code (90 atoms): 49 s on 16 vCPUs (AMD EPYC).", "rev-vdW-DF2 single point on a slab in our DFT code, with a search for lower electronic states, 3 runs (90 to 111 atoms): 79 to 955 s each on 16 vCPUs (AMD EPYC, Intel Xeon).", "r²SCAN+rVV10 single point on a slab in our DFT code, with a search for lower electronic states, 2 runs (90 to 111 atoms): 182 to 274 s each on 16 vCPUs (AMD EPYC).", "optB88-vdW single point on a slab in our DFT code, with a search for lower electronic states, 2 runs (90 to 111 atoms): 99 to 248 s each on 16 vCPUs (Intel Xeon).", "RPBE single point on a slab in our DFT code, with a search for lower electronic states, 2 runs (90 to 111 atoms): 74 to 86 s each on 16 vCPUs (AMD EPYC).", "searches for saddles and their ends with a learned potential, and not DFT (111 atoms): 29 s on one shared H100.", "rev-vdW-DF2 force constants of an adsorbate by finite differences in our DFT code, 4 runs (111 atoms): 995 to 1,992 s each on 16 vCPUs (AMD EPYC, Intel Xeon)."]}